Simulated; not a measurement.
{"formula": "MgSiN2", "space_group": "Pna2_1", "property": "electronic permittivity and Born charges", "method": {"name": "HSE06 perturbation theory, with the ions held, on the structure from r²SCAN", "program": "dft", "known_error": "In our tests of HSE06 on 19 crystals without moments, the electronic permittivity was typically 2% from the measured one, and at worst 35% too low."}, "notes": ["The indices and the reflectance, at normal incidence, hold well below the gap and above the vibrations, and the polarisability is by Clausius and Mossotti's relation. A single permittivity is a mean over directions, and the single index and the reflectance follow from the mean electronic permittivity. The principal indices are listed lowest first, and the birefringence is their spread.", "Tensors have x along a and y in the plane of a and b, and a Born tensor is that of the atom at its site's listed position, with a row for each direction of the field. An element's sites are numbered in the structure's order.", "The structure's stability wasn't tested in HSE06.", "The remaining notes are on the crystal's structure and ground state.", "The gap in r²SCAN is typically 20 to 30% too narrow, by our tests."], "caution": "The crystal's structure or ground state is in some doubt; see the notes after the results.", "values": {"electronic_permittivity": 4.01, "refractive_index": 2.0, "principal_refractive_indices": [1.986, 2.003, 2.015], "birefringence": 0.029, "reflectance_below_the_gap": 0.111, "electronic_polarisability_Å3_per_formula_unit": 5.07, "electronic_permittivity_tensor": [[4.01, 0, 0], [0, 3.95, 0], [0, 0, 4.06]], "born_charges_e": [{"site": "Mg", "mean": 1.97, "tensor": [[1.9, 0.03, -0.03], [-0.04, 1.93, 0], [-0.03, -0.04, 2.07]]}, {"site": "Si", "mean": 3.13, "tensor": [[3.19, -0.17, -0.04], [0.17, 3.05, -0.17], [0.08, 0.21, 3.14]]}, {"site": "N1", "mean": -2.53, "tensor": [[-2.07, -0.11, 0.17], [-0.28, -2.5, 0.47], [0.18, 0.48, -3.02]]}, {"site": "N2", "mean": -2.56, "tensor": [[-3.03, 0.45, -0.09], [0.49, -2.48, -0.14], [-0.04, -0.12, -2.19]]}]}, "structure": {"cell": {"a": 5.271, "b": 6.454, "c": 4.985}, "sites": [["Mg", "4a", 0.0846, 0.1228, 0], ["Si", "4a", 0.0701, 0.6255, 0.0124], ["N", "4a", 0.0484, 0.5953, 0.3594], ["N", "4a", 0.1094, 0.1557, 0.423]], "relaxed_in": "r²SCAN", "starting_structure": "a calculated one from the Materials Project"}, "ground_state": {"method": "r²SCAN", "program": "dft", "energy_above_hull_meV_per_atom": 0, "magnetic_order": "none"}, "notes_on_the_results": {"notes": ["The remaining notes are on the crystal's structure and ground state.", "Learned potentials relaxed some other structures of this formula and put them higher, and DFT didn't calculate them, so one may still be lower."]}, "run_times": {"this_property": ["HSE06 single point (16 atoms, 3×3×3 k-mesh): 21 s on 16 vCPUs (AMD EPYC).", "HSE06 DFPT permittivity and Born charges with their ground state (16 atoms, 3×3×3 k-mesh, 4×4×4 k-mesh for the field's response in a reduced basis, 18-point k-mesh for the exact exchange in that response): 18 min on 16 vCPUs (AMD EPYC).", "Together these used 4.9 vCPU-hours."]}}